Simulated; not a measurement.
{"property": "adsorption energy", "adsorbate": "ZrCp(NMe2)3", "adsorbate_name": "(cyclopentadienyl)tris(dimethylamido)zirconium", "adsorbate_formula": "C11H23N3Zr", "surface": "bare bixbyite Y₂O₃(111)", "series": ["Adsorption of compounds of Zr on bare bixbyite Y₂O₃(111), changing the ligands", "Adsorption of ZrCp(NMe2)3 on bare oxides, changing the oxide", "Adsorption of ZrCp(NMe2)3 on bixbyite Y₂O₃(111), changing how the surface is ended"], "definition": "The energy of the slab with one adsorbate, less those of the relaxed clean slab and the free adsorbate, so that a negative one means binding. It has no zero-point, thermal or spin–orbit term.", "method": "Plane-wave PAW DFT, with a dipole correction and Gaussian smearing of 0.01 eV, extrapolated to none. r²SCAN+rVV10 relaxed the slabs at a cutoff of 570 eV with the Γ point. rev-vdW-DF2, RPBE-D3, HSE06-D3 and ωB97M-V are self-consistent single points on those structures, at 510 eV (570 for ωB97M-V). D3 is the dftd3 library's, with zero damping for RPBE and Becke–Johnson damping for HSE06. The free adsorbate is in a box, at Γ, relaxed from a conformer that the learned potential OrbMol chose. The DFT code's cutoffs are the middle of a smooth edge, and its single points have its search for lower electronic states. The slab's runs have no spin, and that with the adsorbate was tested for a magnetic state.", "slab": "The slab was cut from the bulk crystal, with 3 trilayers, of which the lowest is held. Its back is bare and relaxed. Its cell has 72 O and 48 Y, and one adsorbate on one side, which is 0.52 per nm².", "search": "The learned potential PET-MAD with D3 and another learned potential proposed poses from 240 starts and 48 further moves. DFT took a few steps in 14 trials, and went on to relax 3. The search was for the whole molecule, and didn't look for its reactions, whose products may lie much lower. A further search with PET-MAD, from 80 more starts, let the molecule's ligands slip on its metal, and DFT's trials include its best whole poses. Starts were put in contact, so a barrier may lie between the gas and a structure here.", "known_errors": "Against 25 measured energies of small molecules on bare MgO, TiO₂ and ZnO, r²SCAN+rVV10 passed our check. It missed them by 0.12 eV on average (20% of their mean), always binding too strongly, and changes between like cases by 0.08 eV (23%). The other methods' errors in the energies were 9% in rev-vdW-DF2, 17% in RPBE-D3, 24% in HSE06-D3 and 19% in ωB97M-V. None of those adsorbates had Zr, so this case counts as unchecked. In 76 adsorptions of molecules on silicon and, less often, its oxide and nitride, mostly weak ones, the mean differences from our values corrected to CCSD(T) were 8% (0.05 eV) for r²SCAN+rVV10, 10% for rev-vdW-DF2, 12% for ωB97M-V, 15% for RPBE-D3 and 17% for HSE06-D3. In 70 random cases, two searches that were at least as thorough as this one differed by over 0.05 eV in five (by up to 1.2 eV, or about 50%), and in a sixth only one of them found a minimum with the molecule whole. So a lower structure is missed in a few per cent or more. In 25 cases, 1.3 to 2 times the area moved the energy by 0.02 eV on average (1%), and 0.19 at most. In 27 cases on nine crystalline faces, a slab half as thick again moved it by 0.01 eV on average (1%) and 0.08 at most, but on rutile TiO₂(110) the thickness moved it by up to 0.3 eV (12%).", "adsorption_energy_eV": {"r²SCAN+rVV10": -2.93, "rev-vdW-DF2": -2.41, "RPBE-D3": -2.42, "HSE06-D3": -3.23, "ωB97M-V": -3.19}, "agreement": "The 5 functionals agree on the sign. They span 0.82 eV, or 28% of r²SCAN+rVV10's value.", "log10_of_the_desorption_rate_per_s": {"about": "Only an estimate, which takes the binding energy for the barrier. Its prefactor of 1e16 per second is assumed, and could be off by two or three powers of ten. Each 0.1 eV of error in the energy is about another, and r²SCAN+rVV10 mostly binds too strongly, so the true rate is probably higher, and may lie outside the range. A reaction may come first.", "150 °C": {"r²SCAN+rVV10": -19, "range_over_the_functionals": [-22, -13]}, "300 °C": {"r²SCAN+rVV10": -10, "range_over_the_functionals": [-12, -5]}}, "in_r²SCAN+rVV10": {"geometry": {"about": "A bond here is a distance within 0.4 Å of the sum of two covalent radii, or 0.3 Å with H.", "binding": "Its Zr is bonded to 1 O of the surface; 2 of its N are each bonded to 1 Y of the surface.", "bonds_to_the_surface": {"adsorbate Zr (which had bonds to 5 C and 3 N) to surface O (which had bonds to 3 Y)": {"ang": [2.05], "bond_index_ICOBI": [0.82]}, "adsorbate N (which had bonds to 2 C and 1 Zr) to surface Y (which had bonds to 5 O)": {"ang": [2.48, 2.55], "bond_index_ICOBI": [0.33, 0.29]}}, "height_of_its_lowest_C_over_the_outermost_O_ang": 1.18, "its_most_changed_bonds_free_and_adsorbed_ang": {"Zr–N": [[2.073, 2.356], [2.061, 2.305], [2.061, 2.137]], "C–N": [[1.456, 1.434], [1.444, 1.459], [1.442, 1.453], [1.445, 1.455]], "C–H": [[1.1, 1.12], [1.1, 1.083], [1.1, 1.113], [1.091, 1.102]]}, "largest_move_in_the_slab_but_for_H_ang": {"O": 0.48}, "shortest_distance_to_its_periodic_images_ang": 6.64}, "parts_of_the_energy_eV": {"straining_the_slab": 0.98, "straining_the_adsorbate": 2.68, "joining_the_two_in_those_shapes": -6.59}, "rVV10's_term_within_the_whole_eV": -1.01, "bader_charges_e": {"net_on_the_adsorbate's_atoms": -0.19, "at_its_closest_bonds_before_and_after": {"adsorbate Zr (which had bonds to 5 C and 3 N)": [2.31, 2.39], "surface O (which had bonds to 3 Y)": [-1.46, -1.41], "adsorbate N (which had bonds to 2 C and 1 Zr)": [-1.25, -1.25], "surface Y (which had bonds to 5 O)": [2.19, 2.2]}}, "dipole_of_the_free_adsorbate_debye": 0.41, "shift_of_the_vacuum_level_on_adsorption_eV": -0.15, "other_relaxed_structures": [{"binding": "Its Zr is bonded to 1 O of the surface; 2 of its N are each bonded to 1 Y of the surface.", "closest_bonds": ["adsorbate Zr (which had bonds to 5 C and 3 N) to surface O (which had bonds to 3 Y), 2.12 Å", "adsorbate N (which had bonds to 2 C and 1 Zr) to surface Y (which had bonds to 5 O), 2.50 Å"], "energy_from_the_same_zero_eV": -2.87}], "structure": {"about": "In Å, from the slab's nearest atom, with z along the outward normal.", "cell_ang": [[14.966, 0.0, 0.0], [-7.483, 12.961, 0.0], [0.0, 0.0, 32.0]], "adsorbate": ["Zr 0.13 0.83 1.87", "C 0.31 0.16 4.36", "C 1.23 -0.66 3.67", "C 0.51 -1.52 2.81", "C -0.86 -1.22 2.96", "C -0.99 -0.19 3.92", "H 0.56 0.91 5.09", "H 2.30 -0.63 3.80", "H 0.93 -2.26 2.14", "H -1.66 -1.71 2.41", "H -1.91 0.25 4.27", "C 0.95 3.91 1.64", "N 0.46 2.85 2.48", "C 0.10 3.41 3.77", "H 0.17 4.66 1.41", "H 1.75 4.51 2.12", "H 1.37 3.51 0.71", "H -0.46 4.35 3.66", "H 0.99 3.64 4.38", "H -0.54 2.73 4.33", "C -3.18 1.06 2.10", "N -2.03 1.66 1.44", "C -2.25 3.10 1.48", "H -3.26 1.38 3.15", "H -4.13 1.37 1.63", "H -3.14 -0.03 2.06", "H -3.31 3.32 1.24", "H -2.08 3.55 2.47", "H -1.61 3.64 0.77", "C 3.30 1.85 1.95", "N 2.36 0.96 1.29", "C 3.06 -0.31 1.18", "H 2.90 2.84 2.11", "H 4.23 1.96 1.36", "H 3.61 1.45 2.93", "H 3.93 -0.22 0.48", "H 3.51 -0.62 2.13", "H 2.41 -1.12 0.85"], "nearest_atoms_of_the_slab": ["O 0.00 0.00 0.00", "O 1.94 -3.20 -0.01", "Y -1.87 1.13 -0.98", "Y 1.75 1.06 -1.19", "Y -3.97 4.62 -0.88", "Y 3.82 -2.42 -0.92", "O 2.23 -1.02 -1.79", "Y 0.10 4.77 -1.23", "O 5.34 -0.91 -1.69", "O 0.01 2.52 -1.37", "O -3.65 -0.13 -0.61", "Y -5.34 1.31 -0.84", "Y 5.82 1.24 -1.06", "O 3.67 2.06 -1.47", "O 5.98 3.32 -0.48", "O -0.02 6.83 -0.48", "O -5.75 3.39 -0.35", "O -1.63 -2.91 -0.30", "O 2.28 5.45 -1.38", "O -3.43 2.53 -1.66", "Y 0.33 -2.19 -1.06", "O -2.01 5.23 -1.81", "Y 4.16 4.26 -1.27", "O -3.73 6.62 -0.01", "O 5.75 -3.34 -0.32", "Y -3.67 -2.32 -0.87"]}}, "orbital_levels_from_the_vacuum_eV": {"about": "A thin slab's edges differ from a thick crystal's, and may be those of either face. An empty level within 1.2 eV of the vacuum is left out.", "r²SCAN+rVV10": {"clean_slab_over_the_whole_zone": {"highest_filled": -5.7, "lowest_empty": -2.19}, "free_adsorbate": {"highest_filled": -4.51}, "with_the_adsorbate_on_the_mesh": {"highest_filled": -4.8, "lowest_empty": -1.99, "shares_of_those_on_the_adsorbate": [0.96, 0.03]}}, "HSE06": {"clean_slab_over_the_whole_zone": {"highest_filled": -6.37, "lowest_empty": -1.99}, "free_adsorbate": {"highest_filled": -5.11}, "with_the_adsorbate_on_the_mesh": {"highest_filled": -5.34, "lowest_empty": -1.79, "shares_of_those_on_the_adsorbate": [0.96, 0.02]}}}, "runs_below": "They are those on the slab with its adsorbate, and any that ran out of memory. The references' had like inputs, and are left out with their warnings. The first steps were stopped after six on purpose, which the DFT code can call a failure.", "run_times": ["run in the DFT code that needed more memory, 2 runs: 65 to 654 s each on 8 vCPUs (AMD EPYC, Intel Xeon).", "relaxations with a learned potential, and not DFT (158 atoms): 41 s on one shared H100.", "search for poses with the learned potential PET-MAD-S 1.6.0 and D3, 2 runs (158 atoms): 1,847 to 2,710 s each on 16 vCPUs (AMD EPYC).", "r²SCAN+rVV10 first steps from several poses in the DFT code, 4 runs (158 atoms): 635 to 1,648 s each on 8 vCPUs (AMD EPYC, Intel Xeon).", "r²SCAN+rVV10 relaxation, 3 runs (158 atoms): 364 to 3,584 s each on 8 vCPUs (AMD EPYC, Intel Xeon).", "r²SCAN+rVV10 single point, 2 runs (158 atoms): 412 to 726 s each on 16 vCPUs (Intel Xeon).", "rev-vdW-DF2 and RPBE single points (158 atoms): 209 s on 8 vCPUs (Intel Xeon).", "HSE06 single point (158 atoms): 1,151 s on 8 vCPUs (Intel Xeon).", "ωB97M-V single point (158 atoms): 2,348 s on 16 vCPUs (AMD EPYC)."]}